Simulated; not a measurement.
{"formula": "KH3Se2O8", "space_group": "P2_1/c", "property": "point defect", "of": {"defect": "Sr on K's site"}, "method": {"name": "HSE06 supercell at one k-point, with the atoms held where r²SCAN left them after a search in PBEsol, and corrected for its size", "program": "VASP 6.6.1, with our DFT code for the band gap and the permittivities, and pydefect 0.10.1 for the correction"}, "notes": ["Charges from +1 to −1 were calculated, in a supercell of 112 atoms whose images lie 9.4 Å apart. There, at one mean-value k-point, away from Γ, VASP relaxed twelve defect structures with PBEsol, and then, with r²SCAN, the best at each charge that the defect held. A relaxation stops, often at its first step in the second functional, once it is predicted to gain under 4 meV more in the first or 8 meV in the second, and that gain is counted. One that runs out of steps may have up to 50 meV left. The size correction (after Kumagai and Oba) uses a static permittivity of 4.6 to 5.8 by axis.", "This Sr has its usual valence at a charge of +1, so at −1 the last electrons may be trapped on the host's atoms beside it. Only the nearest neighbours are listed, so longer bonds may be left out.", "The remaining notes are on the crystal's structure and ground state.", "The gap in r²SCAN is typically 20 to 30% too narrow, by our tests."], "caution": "Some of these results are doubtful; see the notes after them.", "values": {"host_band_gap_eV": 5.83, "stable_charges": null, "transition_levels": [{"charges": "+1/-1", "above_valence_band_eV": null, "below_conduction_band_eV": null}]}, "structure": {"cell": {"a": 7.87, "b": 11.998, "c": 8.688, "beta": 111.07}, "sites": [["K", "4e", 0.1343, 0.2473, 0.0471], ["H", "4e", 0.2288, 0.5744, 0.4996], ["H", "4e", 0.2602, 0.6254, 0.8465], ["H", "4e", 0.3504, 0.571, 0.2029], ["Se", "4e", 0.0564, 0.4996, 0.2549], ["Se", "4e", 0.4315, 0.7163, 0.0763], ["O", "4e", 0.0485, 0.62, 0.7645], ["O", "4e", 0.0697, 0.1095, 0.278], ["O", "4e", 0.192, 0.0041, 0.649], ["O", "4e", 0.1933, 0.4964, 0.4625], ["O", "4e", 0.2497, 0.7098, 0.5442], ["O", "4e", 0.3782, 0.2206, 0.8802], ["O", "4e", 0.3975, 0.6345, 0.9066], ["O", "4e", 0.46, 0.626, 0.2347]], "relaxed_in": "r²SCAN", "starting_structure": "a measured one from the Crystallography Open Database"}, "ground_state": {"method": "r²SCAN", "program": "our DFT code", "energy_above_hull_meV_per_atom": 2, "magnetic_order": "none"}, "notes_on_the_results": {"notes": ["VASP then ran HSE06 on three of the defect's structures and on the perfect cell, with the atoms held. Those are the states that were stable in r²SCAN or might become so, and the hybrid hasn't tested any other charge. The valence-band top is the perfect cell's highest level, moved by r²SCAN's step from its k-point to the true top, and the gap of 5.8 eV is HSE06's by our DFT code.", "The study in r²SCAN has these doubts. At a charge of −1, but for the move of the conduction-band bottom to HSE06's, electrons are bound hardly more deeply than in the perfect crystal, if at all, and may lie on the host. So that charge isn't counted. Whether a charge more negative than +1 is stable isn't known, since that turns on an energy that this method can't give. The hybrid ran only on its structures, so a level beside a charge of −1 isn't settled here either.", "As the Fermi level rises through the gap, the defect's charge seems to go from +1 to −1. (+1/−1) isn't settled, and came out 3.40 eV above the valence-band top and 2.42 eV below the conduction-band bottom. It takes more than one electron at once (negative U), and there the charge 0 lies 0.63 eV higher.", "Counting from the valence-band top, the study from r²SCAN's energies, in the same gap, has (+1/−1) at 3.27 eV. Not all of that study's levels are settled.", "At a charge of +1, it has 9 O at 2.58 to 3.02 Å, where K had 9 O at 2.78 to 3.10 Å. At a charge of −1, it has 9 O at 2.60 to 2.95 Å and 1 H at 3.17 Å, where K had 9 O at 2.78 to 3.10 Å (of which 1 O is now 3.36 Å away), and one O atom has moved 1.4 Å off its site.", "HSE06 often makes so wide a gap too narrow, by a few tenths of an eV or, in the widest, by over 2 eV, so levels may lie further from one edge or both than is given, and one just inside the true gap may be missed."], "on_the_method": {"known_error": "Twenty donors' levels were 0.13 eV from measured ones on average, but the eight deeper than 0.1 eV were 0.3 off and the worst 1.2."}}, "run_times": {"this_property": ["Our DFT code, r²SCAN single point (56 atoms, 12 k-points): 16 s on 16 vCPUs (Intel Xeon).", "Our DFT code, HSE06 single point with band energies (56 atoms, 8 k-points, bands at 1 k-point): 4.1 min on 32 vCPUs (Intel Xeon).", "Our DFT code, r²SCAN single point with band energies (56 atoms, 24 k-points, bands at 4 k-points): 23 s on 16 vCPUs (Intel Xeon).", "Our DFT code, r²SCAN DFPT Γ-point phonons, permittivity and Born charges with their ground state (56 atoms, 12 k-points, further k-points of its own for the field's response): 4.4 min on 16 vCPUs (Intel Xeon).", "pydefect, finite-size charge corrections, 17 runs: 2 to 3 s each on 4 vCPUs, summing to 39 s.", "Its runs, timed or not, include those on the perfect crystal, and the semilocal search for the defect's structures."]}}